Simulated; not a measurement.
{"material": "amorphous Ga₂₃Se₇₀Te₇", "family": "selector and phase-change alloys", "design": {"base": "Se", "second": "Ga", "second_percent": 23, "third": "Te", "third_percent": 7, "fourth": null, "fourth_percent": 0}, "nominal_atomic_percent": {"Ga": 23.0, "Se": 70.0, "Te": 7.0}, "method": "A learned potential (a NEP) made 4 melts of about 100 atoms at 1400 K. The DFT code then cooled them on r²SCAN+rVV10's own forces, from 1200 to 300 K at 14 K/ps under 0.3 GPa, at Γ, with large-core PAW datasets, a cutoff of 300 eV, a smearing of 0.15 eV, steps of 10 fs and a loose convergence of the electrons. It then relaxed the atoms and the volume at 0 K, with its usual datasets. The load was chosen to bring six trial glasses near their measured densities when a learned potential cooled them. So fast a quench leaves more disorder than a real glass has, and the composition may really crystallise or unmix. The DFT code calculated the cells in r²SCAN+rVV10 at Γ, without spin. A cell counts as relaxed if no force is over 0.15 eV/Å. A learned potential proposes how the ions follow a strain or a field, and directions in which it slides are pinned. That can leave one cell's modulus a fifth too high. The moduli are Voigt's averages, an upper bound. Neighbours are counted within 0.4 Å of the sum of their covalent radii but not across four-membered rings, and their means are over the atoms. The mean bond length averages each kind of bond's median. The formation energy is from the elements' crystals, in the same build and at the same cutoff but on their own k-meshes, with no correction. The electrons' responses are plain r²SCAN's. ε∞ and the Born charges are by perturbation theory, on a shifted 2×2×2 mesh. The spectrum is the DFT code's, of independent electrons on a 2×2×2 mesh, with the empty bands raised by HSE06's shift. Tauc's line is fitted where α is 100,000 to 400,000 per cm. The index is at 1550 nm, from that spectrum alone. The index leaves out the defects' absorption, below the Tauc gap or under 0.25 eV in r²SCAN. From that cut up to the foot of the range of Tauc's fit, or to 0.2 eV above the cut if that is higher, ε₂ is capped by a curve of Tauc's form, (1 − cut/E)², which is scaled to meet the spectrum there, so that ε₂ falls to zero with no step. That shape is a choice. The index's standard error holds the cut and the cap still. A nearly gapless cell's index can be a fifth from the others'. The gap between a cell's HSE06 levels is left out where its gap at Γ in r²SCAN+rVV10 is under 0.25 eV, as such a cell may have a lower state with spin.", "check_against_measurements": "None of these values has been checked against measurements.", "density_g_per_cm3": {"mean": 4.578, "standard_error": 0.018, "cells": 4}, "youngs_modulus_gpa": null, "refractive_index": {"mean": 2.744, "standard_error": 0.005, "cells": 4}, "static_dielectric_constant": {"mean": 13.343, "standard_error": 0.524, "cells": 2}, "tauc_gap_ev": {"mean": 1.294, "standard_error": 0.075, "cells": 4}, "mean_coordination": {"mean": 2.715, "standard_error": 0.01, "cells": 4}, "mean_bond_length_angstrom": {"mean": 2.436, "standard_error": 0.004, "cells": 4}, "formation_energy_ev_per_atom": {"mean": -0.287, "standard_error": 0.005, "cells": 4}, "reuss_lower_bound_on_youngs_modulus_gpa": null, "neighbours": {"Ga": {"Se": {"number": 3.957, "median_distance_angstrom": 2.422}, "Te": {"number": 0.043, "median_distance_angstrom": 2.742}}, "Se": {"Ga": {"number": 1.3, "median_distance_angstrom": 2.422}, "Se": {"number": 0.75, "median_distance_angstrom": 2.378}, "Te": {"number": 0.25, "median_distance_angstrom": 2.579}}, "Te": {"Ga": {"number": 0.143, "median_distance_angstrom": 2.742}, "Se": {"number": 2.5, "median_distance_angstrom": 2.579}}}, "spectrum": {"note": "Near and below the gap it includes the defect states that so fast a quench leaves. There one cell's transition can dominate, and so coarse a mesh can exaggerate it. Points that those lowest transitions dominate are left out.", "photon_energy_ev": [0.3, 1.3, 1.8, 2.3, 2.8, 3.3, 3.8, 4.3], "epsilon_2": [0.0, 0.944, 1.477, 4.058, 6.0, 6.96, 7.425, 7.273]}, "each_cells_hse06_gap_between_levels_at_gamma_ev": [null, 1.051, 1.123, 0.548], "hse06_shift_of_the_spectrum_ev": 0.472, "each_cells_refractive_index": [2.744, 2.743, 2.758, 2.732], "notes_on_the_results": {"why_null": "Values of youngs_modulus_gpa and reuss_lower_bound_on_youngs_modulus_gpa that aren't known to be sound are left out.", "remarks": ["Cell 1 gave no response to a field. Its gap in r²SCAN is under 0.25 eV, at Γ or on a 2×2×2 mesh, which is too narrow for a response to a field.", "Cell 4 gave no response to a field. Its gap in r²SCAN is under 0.25 eV, at Γ or on a 2×2×2 mesh, which is too narrow for a response to a field.", "HSE06's highest filled and lowest empty levels at Γ may be a defect's.", "HSE06's shift is how much further apart it puts the six levels on each side of the gap, on average, than r²SCAN does.", "Tauc's line is fitted to the cells' mean r²SCAN spectrum of independent electrons, raised by HSE06's shift, where α is 100,000 to 400,000 cm⁻¹.", "The cells that have a spectrum have a mean density of 4.578 g/cm³.", "The index depends on the place and the shape of its cut. With a linear ramp from 0.2 eV below the cut to 0.2 eV above it, in place of the cap, it would be 2.770."]}, "run_times": ["melt and quench on a learned NEP in LAMMPS, and an anneal on PET-MAD-S 1.6, of which only 4 hot melts are used here, 6 runs (97 to 103 atoms): 830 to 1,284 s each on 4 vCPUs (AMD EPYC, Intel Xeon).", "r²SCAN+rVV10 dynamics in the DFT code, for one of a quench's four stages, 16 runs (97 to 103 atoms): 204 to 461 s each on one H100.", "r²SCAN+rVV10 relaxation, 4 runs (97 to 103 atoms): 100 to 253 s each on 8 vCPUs (AMD EPYC).", "r²SCAN optical spectrum and HSE06 levels in the DFT code, 4 runs (97 to 103 atoms): 163 to 380 s each on 16 vCPUs (Intel Xeon).", "r²SCAN+rVV10 elastic constants in the DFT code, with the ions' moves proposed by the learned potential PET-MAD-S 1.6, 4 runs (97 to 103 atoms): 163 to 445 s each on 16 vCPUs (AMD EPYC, Intel Xeon).", "r²SCAN response to a field in the DFT code, 2 runs (97 to 103 atoms): 19 to 27 s each on one H100.", "r²SCAN+rVV10 force constants in the DFT code, along moves proposed by the learned potential PET-MAD-S 1.6, 2 runs (97 to 103 atoms): 143 to 216 s each on 16 vCPUs (AMD EPYC, Intel Xeon)."]}